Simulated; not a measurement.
{"formula": "Na2Au3TlAs2", "space_group": "R-3m", "property": "Bader charges", "method": {"name": "r²SCAN, with Bader's analysis of the density", "program": "our DFT code", "known_error": "In our tests on over 100 crystals, our DFT code's and VASP's mean charges of an element differed by 0.01 e in the median, and by about 0.3 e at most, in perchlorates, where our DFT code's match a calculation with all the electrons."}, "notes": ["A Bader charge is not an oxidation state: in a salt it's usually smaller, and in an alloy it also counts how the atoms share the space.", "Our own script averages the atoms' charges, and gives any maximum of the density on a bond between two like atoms of a non-metal or metalloid to those atoms.", "Electrons between the atoms, as in an electride, count as an atom's unless the density has a maximum there.", "The values leave out spin–orbit coupling."], "caution": "The crystal's structure or ground state is in some doubt; see the notes after the results.", "structure": {"cell": {"a": 5.774, "c": 19.623}, "sites": [["Na", "6c", 0, 0, 0.4145], ["Au", "9d", 0.5, 0, 0.5], ["Tl", "3a", 0, 0, 0], ["As", "6c", 0, 0, 0.2636]], "relaxed_in": "r²SCAN", "starting_structure": "a calculated one, made by putting other elements into a structure from the Materials Project or the Crystallography Open Database and relaxing it with the learned potential PET-OMat"}, "values": {"mean_charges_e": {"Na": 0.85, "Au": -0.37, "Tl": 0.41, "As": -0.5}, "mean_basin_volumes_Å3": {"Na": 10.1, "Au": 25.6, "Tl": 32.1, "As": 29.9}}, "ground_state": {"method": "r²SCAN", "program": "our DFT code", "energy_above_hull_meV_per_atom": 7, "magnetic_order": "none"}, "notes_on_the_results": {"notes": ["The remaining notes are on the crystal's structure and ground state.", "The ground state's bands, in r²SCAN, touch or overlap only slightly, and that functional can close a real gap."]}, "run_times": {"this_property": ["Our DFT code, r²SCAN single point with Bader charges (8 atoms, 675 k-points): 34 s on 4 vCPUs (Intel Xeon)."]}}